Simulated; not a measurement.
{"formula": "PmCuOS", "space_group": "P4/nmm", "property": "relaxed structure and formation energy", "method": {"name": "r²SCAN", "program": "our DFT code", "known_error": "On compounds of trivalent lanthanides with 4f in the core in our tests, it missed measured volumes by 1.5% and five formation enthalpies by 0.1 eV per atom on average. Its competing phases and elements may have used any of our builds. Put on one zero, their energies agreed within 0.13 meV per atom in nine of ten, but about one magnetic run in fifty ended in another state."}, "notes": ["A learned potential took the relaxation's first steps, and DFT finished it. No distortion of lower symmetry was looked for, except any that an order of spins or orbitals brings, so the crystal may be unstable against one.", "The hull is built from a list of measured and predicted phases of these elements, in the same method. Most of those were relaxed by a learned potential and then loosely by DFT, which in a few left the potential's cell as it was.", "The density takes Pm's mass number as 145.", "Our list of phases has no other structure of this formula, so none was compared.", "Pm is calculated as trivalent, with its 4f electrons held in the core, so their moment and levels are left out. Its PAW file is pslibrary's, regenerated with an added f projector that was set by agreement with VASP.", "Holding 4f in the core leaves false steps in formation energy from one lanthanide to the next. In our tests against measurement, and relative to La₂O₃, the sesquioxides in plain r²SCAN are bound too weakly by 0.4 eV for each Pr, 0.25 for Nd and 0.1 for Sm, and too strongly by up to 0.1 for Tb to Er and 0.2 for Tm. Gd's and Lu's, with 4f in the valence, are 0.15 and 0.2 too weak on that scale. The steps are smaller in alloys. The energy above the hull mostly cancels these steps. A frozen 4f shell overstates the lanthanides' contraction. In our r²SCAN tests against measured cells, insulators' volumes were typically 2% too large with Pr or Nd and 1 to 2% too small with Dy to Tm, against 0.5% too large with Y, La or Lu.", "Promethium has no stable isotope, so this crystal is radioactive.", "r²SCAN puts Cu's and Ag's filled d levels too high, so such a compound's gap is typically 0.6 to 1.1 eV too narrow, and can close."], "values": {"formation_energy_eV_per_atom": -2.207, "energy_above_hull_meV_per_atom": 11, "band_gap_eV": 2.06, "gap_is_direct": true, "least_direct_gap_eV": 2.06, "density_g_per_cm3": 6.64, "volume_Å3_per_atom": 16.03, "magnetic_order_without_4f_moments": "none", "dimensions_of_bonding": 3, "is_polar": false, "nearest_neighbours_Å": {"Pm–O": 2.3, "Cu–S": 2.4}, "neighbours": {"Pm": "4 O at 2.30 Å and 4 S at 3.19 Å", "Cu": "4 S at 2.40 Å and 4 Cu at 2.76 Å [CuS₄ tetrahedron]", "O": "4 Pm at 2.30 Å", "S": "4 Cu at 2.40 Å and 4 Pm at 3.19 Å"}, "shortest_distances_of_other_pairs_Å": {"Pm–Cu": 3.58, "Pm–Pm": 3.68}, "lowest_mixture_of_other_formulas": [{"formula": "Pm2O2S", "space_group": "P-3m1", "share_of_atoms": 0.625, "formation_energy_eV_per_atom": -3.415, "structure_is_by_analogy": true}, {"formula": "Cu3S2", "space_group": "P-42_1m", "share_of_atoms": 0.312, "formation_energy_eV_per_atom": -0.267, "structure_is_by_analogy": true}, {"formula": "Cu", "share_of_atoms": 0.062}], "energy_above_that_mixture_meV_per_atom": 11}, "structure": {"origin_choice": 2, "cell": {"a": 3.901, "c": 8.426}, "sites": [["Pm", "2c", 0.25, 0.25, 0.3559], ["Cu", "2a", 0.75, 0.25, 0], ["O", "2b", 0.75, 0.25, 0.5], ["S", "2c", 0.25, 0.25, 0.8341]], "relaxed_in": "r²SCAN", "before_relaxation": {"source": "a calculated one from the Open Quantum Materials Database", "space_group": "P4/nmm", "origin_choice": 2, "cell": {"a": 3.909, "c": 8.401}, "sites": [["Pm", "2c", 0.25, 0.25, 0.3556], ["Cu", "2a", 0.75, 0.25, 0], ["O", "2b", 0.75, 0.25, 0.5], ["S", "2c", 0.25, 0.25, 0.8325]]}}, "notes_on_the_results": {"notes": ["Through its 4 O and 4 S, Pm shares faces with 4 Pm, edges with 4 Pm and 4 Cu, and corners with 4 Pm and 8 Cu. Through its 4 S, Cu shares edges with 4 Pm and 4 Cu, and corners with 8 Pm and 4 Cu (Cu–S–Cu 109°).", "The formation energy is relative to double hcp Pm, fcc Cu, O₂ molecules and orthorhombic S₈.", "The relaxed crystal is itself among the listed phases, one built by analogy with a form of LaCuOS.", "No moments survive from a start with parallel spins.", "The band gap is direct, at Γ."]}, "run_times": {"relaxation_and_ground_state": ["The learned potential PET-OMat, first guess at the structure, which DFT may not use (8 atoms): 27 s on 4 vCPUs (AMD EPYC).", "Our DFT code, r²SCAN single point, 2 runs (8 atoms): 6 s (72 k-points, spin-polarised) and 13 s (294 k-points) on 4 vCPUs.", "Our DFT code, r²SCAN relaxation (8 atoms, 72 k-points, 6 steps): 12 s on 4 vCPUs (Intel Xeon).", "Our DFT code, r²SCAN single point with band energies, 2 runs (8 atoms, 64 k-points): 9 s (bands at 3 k-points) and 15 s (bands at 63 k-points) on 4 vCPUs (Intel Xeon).", "Together these used 5.5 vCPU-minutes."]}}